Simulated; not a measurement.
{"formula": "Cs2AlHF4", "space_group": "P4/mmm", "property": "effective masses", "method": {"name": "r²SCAN without spin–orbit coupling or phonons, as the bare bands' conductivity masses, averaged over each edge's carriers at 300 K", "program": "The DFT code and BoltzTraP2 26.3.1", "known_error": "We have no test on bands as narrow as its holes', whose masses depend strongly on the functional, and whose real carriers often hop as small polarons, while in our tests the electrons' masses of 12 semiconductors were 8% off HSE06's."}, "notes": ["A carrier's mass is the harmonic mean over directions.", "The distance to the next band is the least at one k-point, among the states within 0.1 eV of the edge.", "Values are capped at 50 mₑ. A heavier mass is only rough, and the interpolation's noise can make it far too light.", "The remaining notes are on the crystal's structure and ground state.", "The gap of a halide in r²SCAN is typically 25 to 35% too narrow, by our tests."], "structure": {"cell": {"a": 6.618, "c": 3.783}, "sites": [["Cs", "2e", 0, 0.5, 0.5], ["Al", "1a", 0, 0, 0], ["H", "1b", 0, 0, 0.5], ["F", "4j", 0.1917, 0.1917, 0]], "relaxed_in": "r²SCAN", "starting_structure": "a calculated one, made by putting other elements into a structure from the Materials Project or the Crystallography Open Database and relaxing it with the learned potential PET-OMat"}, "values": {"electron_mass_mₑ": 0.87, "electron_masses_by_direction_mₑ": {"in the ab plane": 0.71, "along c": 1.6}, "electron_density_of_states_mass_mₑ": 0.93, "effective_density_of_conduction_states_at_300_K_per_cm3": 2.3e+19, "conduction_bottom_at": "Γ", "distance_to_the_next_conduction_band_eV": 1.66, "hole_mass_mₑ": 6.0, "hole_masses_by_direction_mₑ": {"in the ab plane": "over 50", "along c": 2.0}, "hole_density_of_states_mass_mₑ": 12, "effective_density_of_valence_states_at_300_K_per_cm3": 1e+21, "valence_top_at": "A", "distance_to_the_next_valence_band_eV": 1.93}, "ground_state": {"method": "r²SCAN", "program": "dft", "energy_above_hull_meV_per_atom": 34, "magnetic_order": "none"}, "notes_on_the_results": {"notes": ["Holes, whose edge lies at A: 460 mₑ in the ab plane and 2.01 along c, with a harmonic mean of 5.98. Their density-of-states mass, with all bands and valleys, is 12.0 mₑ. At the edge's own wavevector, the next band lies 2.15 eV lower. Among the states within 0.1 eV of the edge, that vertical distance falls to about 1.93 eV."]}, "run_times": {"this_property": ["r²SCAN single point with band energies, 3 runs (8 atoms, 54 k-points): from 8 s (bands at 42 k-points) to 23 s (bands at 153 k-points) on 4 vCPUs (Intel Xeon), summing to 41 s.", "r²SCAN single point with band energies, 2 runs (8 atoms, 54 k-points, bands at 320 k-points): 7 to 9 s each on 16 vCPUs (Intel Xeon).", "BoltzTraP2, band interpolation and Boltzmann transport (8 atoms, 2 bands, 237 irreducible k-points): 3 s on 4 vCPUs (AMD EPYC).", "Together these used 7.2 vCPU-minutes."]}}